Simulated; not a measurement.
{"formula": "Sc2Te3", "space_group": "R-3m", "property": "band gap under pressure", "method": {"name": "r²SCAN+rVV10, from cells of slightly less and more volume with the shape and atoms relaxed, at 0 K", "program": "dft", "known_error": "In our tests of r²SCAN on nine mostly stiff crystals without moments, the gap's dE/d ln V was on average 1.0 eV from the measured one and its dE/dP 7 meV per GPa, though a soft crystal's error per GPa can be many times that."}, "notes": ["Its molecules, chains or layers are only weakly bound to one another, so the modulus, and any slope per GPa, is rough.", "The slopes leave out spin–orbit coupling, which can change them.", "The remaining notes are on the crystal's structure and ground state.", "Without spin–orbit coupling, a narrow gap in r²SCAN+rVV10 of a compound of Sb, Te, Hg or Tl can be too wide as well as too narrow.", "With spin–orbit coupling a gap in r²SCAN+rVV10 is usually too narrow, so it needn't be nearer the real one than the gap without."], "structure": {"cell": {"a": 4.123, "c": 30.527}, "sites": [["Sc", "6c", 0, 0, 0.3956], ["Te", "3a", 0, 0, 0], ["Te", "6c", 0, 0, 0.2209]], "relaxed_in": "r²SCAN+rVV10", "starting_structure": "a calculated one from the Alexandria database"}, "values": {"gap_slope_with_pressure_meV_per_GPa": -107, "gap_slope_with_log_volume_eV": 3.08, "least_direct_gap_slope_with_log_volume_eV": 1.27, "hydrostatic_bulk_modulus_GPa": 28.8}, "ground_state": {"method": "r²SCAN+rVV10", "program": "dft", "energy_above_hull_meV_per_atom": 58, "band_gap_eV": 0.72, "band_gap_with_spin_orbit_eV": 0.43, "magnetic_order": "none"}, "notes_on_the_results": {"notes": ["With 2% less and more volume (steps of 0.02 in ln V), and the shape and atoms relaxed, the pressure changes by +0.63 and −0.52 GPa, which is a bulk modulus of 28.8 GPa. Each 1% of volume changes a by 0.22% and c by 0.55%.", "The r²SCAN+rVV10 gap changes by −63 meV when squeezed and by +61 meV when stretched, so dE/d ln V is 3.08 eV and dE/dP is −107.1 meV per GPa.", "The least direct gap changes by −26 meV when squeezed and by +24 meV when stretched, so its dE/d ln V is 1.27 eV and its dE/dP is −44.0 meV per GPa.", "The remaining notes are on the crystal's structure and ground state.", "The crystal lies 58 meV per atom above another structure of this formula, a measured one (COD 9008008) in space group Fddd."]}, "run_times": {"this_property": ["r²SCAN+rVV10 relaxation in a fixed cell, 7 runs (5 atoms, 338 k-points): from 3 s (1 step) to 13 s (4 steps) on 16 vCPUs, summing to 46 s.", "r²SCAN+rVV10 single point with band energies, 3 runs (5 atoms, 169 k-points): from 12 s to 13 s (both of those: bands at 35 k-points) on 4 vCPUs (Intel Xeon), summing to 38 s.", "Together these used 15 vCPU-minutes."]}}